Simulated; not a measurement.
{"formula": "Mg3Cr2O8", "space_group": "C222_1", "property": "orbital make-up of the electronic states", "method": {"name": "r²SCAN+U (U = 1 eV on Cr), with Löwdin's projections of the states", "program": "our DFT code", "known_error": "In our tests on eleven compounds of Cr to Ni, VASP's U, which acts on other orbitals than our DFT code's, gave the d states 1 to 9 points more of the valence edge, in one made the lowest empty state another band's, and moved the d states' centre up by up to 0.4 eV and the anion's p down by up to 0.6 in the five where those were compared, while another choice of orbitals often changes a share by 10 to 60% of itself."}, "notes": ["Our DFT code projects the states on free atoms' orbitals, made orthogonal by Löwdin's method, and our own script averages over energy, so counts and shares are approximate.", "A shell's centre is the mean energy of the middle 80% of its filled states, over all its element's atoms, and its marks are the means around their 10% and 90% points. Its count includes its share of the bonds, so a formally empty shell has one too.", "What a shell has below the lowest energy that is counted, as in the 2s bands of N, O and F, is left out, so its count can be short.", "Energies are from the valence-band top, and states are counted down to −12 eV. A shell may have gaps between its marks, so its centre is a mean and needn't be a level. Weight in a distant band can pull a mark far out, and the centre too.", "The U lowers the filled states of the shell that it acts on and raises the empty ones, so these figures depend on its size.", "The shares of the highest filled and the lowest empty state are means over any states that are degenerate with them. Those within 0.3 eV can differ, since a flatter band nearby can outweigh that state.", "The rest of the states lies in shells that aren't named, such as most elements' outer s, or in no orbital, as between the atoms. Most metals' empty p shells aren't projected on, so their neighbours' counts and shares take in part of that weight.", "The remaining notes are on the crystal's structure and ground state.", "The crystal's structure is within 0.1 Å of space group Cmce.", "r²SCAN+U can choose the wrong magnetic order, or give one to a crystal that really has none.", "With a U, an order of the d orbitals can distort a crystal far more than it really does."], "caution": "The crystal's structure or ground state is in some doubt; see the notes after the results.", "values": {"filled_shells": {"Cr 3d": {"electrons_per_atom": 3.9, "centre_eV": -4.8, "lower_mark_eV": -6.2, "upper_mark_eV": -1.0}, "O 2p": {"electrons_per_atom": 5.0, "centre_eV": -4.01, "lower_mark_eV": -6.0, "upper_mark_eV": -2.3}}, "shares_within_0.3_eV_of_the_valence_band_top_percent": {"Cr 3d": 48, "O 2p": 46, "the rest": 6}, "shares_within_0.3_eV_of_the_conduction_band_bottom_percent": {"Cr 3d": 51, "O 2p": 44, "the rest": 5}, "shares_of_the_highest_filled_state_percent": {"O 2p": 49, "Cr 3d": 46, "the rest": 5}, "shares_of_the_lowest_empty_state_percent": {"Cr 3d": 54, "O 2p": 40, "the rest": 6}, "other_spins_edge_below_the_valence_band_top_eV": 1.94, "other_spins_edge_above_the_conduction_band_bottom_eV": 1.18, "top_and_bottom_have_opposite_spins": false}, "structure": {"cell": {"a": 6.042, "b": 11.382, "c": 8.222}, "sites": [["Mg", "4a", 0.2454, 0, 0], ["Mg", "4b", 0, 0.1376, 0.25], ["Mg", "4b", 0, 0.6334, 0.25], ["Cr", "8c", 0.2492, 0.3788, 0.1202], ["O", "8c", 0.0205, 0.3841, 0.0045], ["O", "8c", 0.0221, 0.1185, 0.5016], ["O", "8c", 0.2448, 0.2484, 0.7276], ["O", "8c", 0.2494, 0.0027, 0.2479]], "relaxed_in": "r²SCAN+U (U = 1 eV on Cr)", "starting_structure": "a guess, made by putting other elements into another crystal's structure, and relaxing or resizing it with learned potentials"}, "ground_state": {"method": "r²SCAN+U", "program": "our DFT code", "energy_above_hull_meV_per_atom": 85, "magnetic_order": "ferromagnetic"}, "notes_on_the_results": {"notes": ["The remaining notes are on the crystal's structure and ground state.", "The crystal's relaxation began in space group Cmce with 26 atoms in the primitive cell, and didn't keep that symmetry.", "The electrons with a U may settle in several states, and this is the lowest that a search found in this cell.", "In our tests on oxides of tetravalent or pentavalent Cr, so narrow a gap in r²SCAN with a U was typically a quarter of HSE06's. So it may be several times too narrow, though the only one that we could set against measurement was too wide."]}, "run_times": {"this_property": ["Our DFT code, r²SCAN+U single point with density of states (26 atoms, 144 k-points, 847-point k-mesh for the density of states, spin-polarised): 2.8 min on 16 vCPUs (AMD EPYC)."]}}